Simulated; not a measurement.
{"material": "amorphous Ti₅₆Zr₄₄ oxide", "nominal_atomic_percent": {"O": 66.67, "Ti": 18.67, "Zr": 14.67}, "how_its_cells_were_made": "The learned potential PET-MAD-S 1.6 cooled 6 melts of about 102 atoms (starting temperature 3400 to 4200 K) at 76 to 92 K/ps, with its pressure corrected to DFT's, to 45% of their starting temperature, and then to 300 K in a few ps. VASP, in r²SCAN+rVV10 without spin, then relaxed each glass's atoms and volume at 0 K. Springs kept the hot anions from pairing. So fast a quench leaves more disorder than a real glass has, and the composition may really crystallise or unmix.", "cell": "Number 1 of 6. One cell's values scatter about the glass's.", "atoms_in_the_cell": {"O": 68, "Ti": 19, "Zr": 15}, "structure": {"method": "A learned potential's quench, last relaxed in r²SCAN+rVV10 by our DFT code.", "cubic_cell_side_angstrom": 10.478, "positions_angstrom": {"O": [[5.99, 4.29, 5.3], [2.48, 1.66, 3.9], [5.63, 2.93, 7.61], [6.29, 0.62, 4.75], [5.14, 2.59, 10.09], [8.73, 6.61, 9.21], [8.46, 3.58, 0.97], [1.22, 0.1, 9.98], [4.47, 2.36, 5.43], [9.36, 4.72, 6.16], [4.74, 5.96, 3.93], [6.81, 9.65, 6.92], [8.92, 9.3, 8.56], [1.63, 2.08, 6.83], [2.63, 2.69, 9.2], [3.8, 0.04, 0.58], [3.81, 9.96, 3.21], [0.18, 2.71, 4.98], [4.24, 6.27, 6.13], [2.92, 7.54, 2.61], [3.47, 8.02, 7.72], [9.4, 0.38, 0.63], [1.03, 8.06, 9.23], [5.13, 6.74, 1.56], [3.85, 7.97, 10.33], [8.12, 3.84, 8.87], [8.54, 5.97, 1.66], [8.9, 10.26, 5.79], [10.42, 5.39, 0.14], [4.57, 0.24, 8.58], [0.63, 10.32, 4.52], [4.87, 1.96, 2.21], [6.28, 7.49, 9.1], [2.25, 5.72, 9.32], [4.66, 5.33, 8.71], [3.19, 4.17, 7.03], [9.6, 7.2, 6.91], [6.94, 6.01, 6.84], [7.09, 0.99, 8.78], [1.69, 5.14, 1.97], [3.71, 3.96, 3.32], [1.53, 10.29, 2.01], [0.2, 2.5, 10.27], [0.49, 4.17, 8.41], [6.07, 9.52, 0.41], [4.1, 10.2, 6.09], [10.06, 4.59, 3.15], [7.97, 2.7, 3.79], [9.76, 1.38, 8.27], [7.75, 1.99, 6.42], [6.32, 4.07, 2.54], [7.09, 1.25, 0.82], [8.45, 10.23, 3.28], [2.36, 8.6, 5.13], [6.41, 9.08, 2.82], [10.46, 7.11, 3.94], [3.82, 4.67, 0.74], [2.1, 2.46, 1.46], [1.44, 6.11, 6.88], [6.4, 5.07, 0.11], [7.86, 7.78, 5.29], [5.56, 8.18, 5.02], [2.02, 4.63, 4.85], [8.41, 8.55, 0.81], [7.81, 5.67, 4.15], [0.37, 7.89, 1.53], [10.33, 1.91, 2.65], [1.89, 10.4, 7.66]], "Ti": [[5.58, 0.64, 10.14], [6.28, 6.35, 5.06], [5.25, 3.62, 1.1], [0.6, 1.21, 1.18], [1.16, 1.51, 8.55], [8.45, 0.31, 7.46], [3.25, 0.93, 2.33], [7.64, 9.94, 1.54], [8.24, 4.29, 2.79], [3.68, 5.84, 2.43], [3.93, 8.33, 5.91], [9.29, 6.47, 5.23], [3.1, 6.12, 7.67], [10.42, 6.12, 1.94], [3.96, 4.48, 5.16], [5.17, 6.56, 10.07], [7.14, 9.46, 4.55], [4.24, 3.54, 8.54], [8.21, 5.23, 10.41]], "Zr": [[1.28, 8.7, 3.34], [2.22, 0.45, 5.62], [4.6, 8.74, 1.75], [0.91, 3.99, 6.45], [7.51, 3.95, 6.92], [5.84, 2.53, 3.95], [10.08, 9.04, 10.29], [0.23, 6.28, 8.56], [9.37, 1.27, 4.44], [1.41, 3.38, 3.32], [8.52, 2.1, 10.02], [2.88, 9.43, 9.25], [1.63, 4.12, 10.45], [5.61, 0.95, 6.82], [7.7, 7.81, 7.66]]}}, "density": {"method": "The volume that VASP's r²SCAN+rVV10 gave after the learned potential's quench.", "known_error": "It was 4% from the measured density (root mean square) in 45 oxide glasses and dense films.", "g_per_cm3": 4.86}, "thermal_conductivity": {"method": "Calculated by the harmonic theory of Allen and Feldman, in r²SCAN+rVV10 without spin, by our plane-wave PAW DFT code. That relaxed the cell's atoms again at its volume, to 0.003 eV/Å, and found its force constants by perturbation theory, at 500 eV and Γ. They were interpolated to 4×4×4 wavevectors, with the long-ranged forces of the Born charges. A mode's diffusivity sums its couplings to the others by the heat flux, and we gave that sum's delta function a Gaussian's standard deviation of 1.2 meV, which is four spacings of the lower half of the modes. The modes have Bose–Einstein statistics, and the structure is frozen at every temperature. Anharmonicity, the long free paths of sound waves, any electrons' heat and a film's interfaces are left out.", "known_error": "It usually reads low, and it failed its check on films. For about 55 bulk oxide glasses at room temperature, it gave a median 0.8 of the measured value, and 0.65 to 1.1 for eight in ten. About a quarter of those were measured as diffusivities, which we multiplied by our own heat capacities. For 19 oxide and nitride films the median was 0.8 too, but that range was 0.5 to 1.6, and it predicted the changes between one laboratory's films no better than assuming none. In–Zn and In–Ga–Zn oxides read 0.45 to 0.75, and no oxide of Hf or Zr could be checked. Other temperatures are nearly unchecked, and the cold values can be much lower still, as Si₃N₄'s was at 100 K.", "at_300_k_w_per_m_k": 1.19, "along_x_y_and_z_at_300_k_w_per_m_k": [1.16, 1.16, 1.26], "by_temperature_w_per_m_k": {"100 K": 0.521, "150 K": 0.779, "200 K": 0.966, "250 K": 1.1, "300 K": 1.19, "400 K": 1.3, "500 K": 1.37, "600 K": 1.4}}, "dielectric_response": {"method": "Perturbation theory in r²SCAN+rVV10 by our DFT code, on a shifted 2×2×2 mesh, with the ions' part from the harmonic modes at Γ. One soft mode can dominate that part in a cell.", "known_error": "These weren't themselves checked against measurements. In 356 oxide cells both constants were a median 2% above those of a method in VASP, whose static constant erred by about 25% against measured oxides. That one was 1.6 to 1.8 times too high for five of nine films with much La or Zr, and only 0.4 to 0.6 of the four highest measured constants, those of Nb₂O₅, SrTa₂O₆, LaLuO₃ and a bismuth borate.", "electronic_dielectric_constant": 5.48, "static_dielectric_constant": 31.9, "mean_born_charges_e": {"O": -2.65, "Ti": 5.14, "Zr": 5.49}}, "run_times": ["r²SCAN+rVV10 relaxation, perturbation theory with a field and Allen–Feldman sums in our DFT code (102 atoms): 498 s on 16 vCPUs (AMD EPYC)."]}